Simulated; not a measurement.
{"formula": "Sr5Au2", "space_group": "C2/c", "property": "electric field gradients and quadrupole couplings", "method": {"name": "r²SCAN", "program": "dft", "known_error": "These runs use's own PAW data, which differ from the ground state's."}, "notes": ["The gradients are for atoms at rest. Vzz is the tensor's principal value of largest size. A coupling is the size of eQVzz/h, for the isotope's tabulated quadrupole moment Q (Stone, IAEA, INDC(NDS)-0833, 2021). A site's number counts its element's sites in the structure's order.", "Spin–orbit coupling is left out, which can move the gradients at and beside Au. In our tests it moved some heavy elements' by next to nothing, and Bi's in Bi₂Se₃ by over half."], "caution": "Some of these results are doubtful; see the notes after them.", "structure": {"cell": {"a": 18.3, "b": 7.403, "c": 8.189, "beta": 97.64}, "sites": [["Sr", "4e", 0, 0.0697, 0.25], ["Sr", "8f", 0.0937, 0.4067, 0.9156], ["Sr", "8f", 0.2144, 0.0793, 0.3158], ["Au", "8f", 0.112, 0.2052, 0.5837]], "relaxed_in": "r²SCAN", "starting_structure": "a calculated one, made by putting other elements into a structure from the Materials Project or the Crystallography Open Database and relaxing it with the learned potential PET-OMat"}, "values": {"sites": {"Sr1": {"Vzz_1e21_V_per_m2": -1.71, "asymmetry": 0.92, "isotope": "87Sr", "quadrupole_coupling_size_MHz": 12.6, "highest_NQR_line_MHz": 1.94}, "Sr2": {"Vzz_1e21_V_per_m2": -4.25, "asymmetry": 0.29, "isotope": "87Sr", "quadrupole_coupling_size_MHz": 31.3, "highest_NQR_line_MHz": 5.18}, "Sr3": {"Vzz_1e21_V_per_m2": 3.39, "asymmetry": 0.79, "isotope": "87Sr", "quadrupole_coupling_size_MHz": 25.0, "highest_NQR_line_MHz": 3.95}, "Au": {"Vzz_1e21_V_per_m2": -10.1, "asymmetry": 0.9, "Vzz_axis": "at 88° to its shortest bond (to Sr)", "isotope": "197Au", "quadrupole_coupling_size_MHz": 134, "highest_NQR_line_MHz": 75.2}}}, "ground_state": {"method": "r²SCAN", "program": "dft", "energy_above_hull_meV_per_atom": 0, "magnetic_order": "none", "kind_of_order_is_decided_in_this_method": false}, "notes_on_the_results": {"notes": ["By Löwdin's projections in the DFT code, Au's d orbitals hold 9.69 electrons, and dxy + dx²−y² − (dxz + dyz)/2 − dz² is −0.01, with z along the axis of Vzz. These counts move charge from anions to cations, so they compare only between sites with like neighbours, and to about 0.03 electron. A positive imbalance makes Vzz more positive, but uneven p orbitals, which aren't counted, often outweigh it.", "The gradient at Au is less sure than the known error says. Those of linear gold(I) were 11 to 38% too small, and those of square-planar gold(III) up to 1.9 mm/s off, most of all where the measured one is near zero.", "At Sr1, Sr2 and Sr3, a coarser mesh of k-points may change the gradient by up to a quarter, or by 0.04 × 10²¹ V/m² where it is small.", "Where the asymmetry is near 1, Vzz's sign and axis say little."]}, "run_times": {"this_property": ["r²SCAN single point with electric field gradients (14 atoms, 384 k-points): 30 s on 16 vCPUs (Intel Xeon).", "r²SCAN single point with electric field gradients on a coarser k-mesh as a check (14 atoms, 192 k-points): 2.6 min on 4 vCPUs (Intel Xeon).", "r²SCAN single point (14 atoms, 192 k-points): 26 s on 16 vCPUs (AMD EPYC).", "Together these used 25 vCPU-minutes."]}}